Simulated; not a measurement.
{"series": "CHC* → CH* + C* on CsCl-type RuSi(110)", "what_changes": "the layer that covers the face", "about": "These values are gathered from the members' own records, and the series may have further members that aren't given here. A pair of members is compared in the methods that have both. The methods disagree on it if two put it in opposite orders, each by more than any stated margin, and it's otherwise too close to tell if one is within that margin. Signs are counted likewise. A percentage is null where the mean size is within the margin. Agreement between methods doesn't show that they're right.", "quantities": [{"quantity": "the top above the reactants, in eV", "methods_and_checks": ["Plane-wave PAW DFT. rev-vdW-DF2 made the structures and vibrations, from starts that learned potentials proposed, and r²SCAN+rVV10, optB88-vdW and RPBE are single points on those structures. optB88-vdW is close kin to rev-vdW-DF2, so their agreement shows little. RPBE has no dispersion, so it binds large fragments too weakly, to the slab and to each other. A star marks what is adsorbed. Energies are electronic, with no zero-point energy unless they say so. PET-MAD ran with D3 dispersion. A covered cell keeps its whole layer, and no barrier to getting through that is counted. Against 15 barriers of small molecules on Ru, Rh, Ir and NiAl, derived from measurements (three are those of functionals that match molecular beams, one of them RPBE), the mean absolute error was 0.41 eV (46% of the mean size) in rev-vdW-DF2, 0.50 (55%) in r²SCAN+rVV10, 0.35 (39%) in optB88-vdW and 0.16 (18%) in RPBE. On average rev-vdW-DF2 put the 7 from the gas 0.56 eV (77%) too low, the 5 splittings on the surface 0.29 eV (31%) too low and the 3 recombinations 0.28 eV (22%) too high. In rev-vdW-DF2, 29 differences between them of over 0.2 eV (0.87 on average) were 58% off, and 86% had the right sign. So rev-vdW-DF2 missed our pass mark (0.2 eV and 25%, with differences under 50% off and 85% right in sign). RPBE met it. Trends between faces are barely tested. No measured case had a halogen, a precursor or a large ligand, or was on Mo or a silicide. That check is of clean faces. Among spectators only two values were checked, water's binding among O on Ru and CO's barrier to burning among O on Rh (with 0.44 of a layer, against the measured 0.5), and the mean absolute error was 0.18 eV (20% of the mean size) in rev-vdW-DF2, 0.33 (37%) in r²SCAN+rVV10, 0.18 (21%) in optB88-vdW and 0.27 (30%) in RPBE. These are too few for a pass."], "members": [{"member": "none", "rev-vdW-DF2": 1.5, "r²SCAN+rVV10": 1.53, "optB88-vdW": 1.51, "RPBE": 1.75}, {"member": "Si*, 14 in the cell, or 14.4 a nm²", "note": "Its own record lists doubts.", "rev-vdW-DF2": 1.88, "r²SCAN+rVV10": 1.89, "optB88-vdW": 1.8, "RPBE": 1.76}], "agreement": {"margin": 0.05, "all methods but RPBE": {"on_each_member's_sign": {"agree": 2, "disagree": 0}, "on_each_pair's_order": {"agree": 1, "disagree": 0}}, "all methods": {"on_each_member's_sign": {"agree": 2, "disagree": 0}, "on_each_pair's_order": {"agree": 0, "disagree": 0, "too_close_to_tell": 1}}, "r²SCAN+rVV10 against rev-vdW-DF2": {"on_each_member's_sign": {"agree": 2, "disagree": 0}, "on_each_pair's_order": {"agree": 1, "disagree": 0}, "mean_difference": 0.02, "mean_absolute_difference_as_percent_of_the_mean_size": 1.2, "mean_absolute_difference_in_changes_between_members_as_percent_of_their_mean_size": 5.3}, "optB88-vdW against rev-vdW-DF2": {"on_each_member's_sign": {"agree": 2, "disagree": 0}, "on_each_pair's_order": {"agree": 1, "disagree": 0}, "mean_difference": -0.035, "mean_absolute_difference_as_percent_of_the_mean_size": 2.7, "mean_absolute_difference_in_changes_between_members_as_percent_of_their_mean_size": 23.7}, "RPBE against rev-vdW-DF2": {"on_each_member's_sign": {"agree": 2, "disagree": 0}, "on_each_pair's_order": {"agree": 0, "disagree": 0, "too_close_to_tell": 1}, "mean_difference": 0.065, "mean_absolute_difference_as_percent_of_the_mean_size": 10.9, "mean_absolute_difference_in_changes_between_members_as_percent_of_their_mean_size": 97.4}}}]}